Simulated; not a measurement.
{"material": "amorphous SiO₂/largely crystalline HfO₂ with an oxide layer of 75% Ta and 25% B", "family": "dipole layers between amorphous silica and largely crystalline hafnia", "design": {"dopant": "Ta", "codopant": "B", "share": 25}, "added_cations_1e14_per_cm2": {"B": 1.81, "Ta": 5.44}, "method": "Learned potentials made this structure. NEP89 quenched the two films, and PET-MAD relaxed them, and then, with every mass set to 25 u, melted the middle of the stack at 5000 K, held it at 3200 K for 4.5 ps, cooled it to 1400 K in 9 ps and then to 100 K, and relaxed it. r²SCAN at 500 eV (PAW, Γ point, dipole correction) then relaxed it for up to 12 steps, towards 0.12 eV/Å. Atoms tagged 0 stayed where the potentials put them, and those tagged 2 moved as one body. The undoped stacks' and crystalline oxides' values were calculated beforehand in the DFT code, with the same PAW files. A threshold shift is the vacuum step of a blank, which is the same stack with a layer of HfO₂, less this stack's.", "check_against_measurements": "This method missed its check: for six elements, differences between mean shifts were 0.32 V off, where 0.25 was allowed and predicting no change gives 0.44. That supports a large change's direction, and not its size. The other quantities are unchecked.", "limits": "There is no silicon channel, gate metal or fixed charge, and the layer was put at the interface by hand. The potentials have no explicit long-range electrostatics. PET-MAD's energies favour large dipoles more than r²SCAN's do, so it probably exaggerates differences between layers. The slab's free faces can set its gap. The melt's height is fixed by an assumed volume for each oxide, which the added thickness mostly repeats.", "note": "This is one small glass. Its step scatters from glass to glass by 0.6 to 1.2 V, depending on the layer, so only the mean of many is a prediction. A state's shares are as the DFT code divides it among the atoms, and another division would give other shares.", "zero_of_the_shifts": "The blank only adds HfO₂ to HfO₂, which should shift nothing, yet its vacuum step lies 0.26 ± 0.05 V from that of the stack with no layer, for an unknown cause. So the zero of these shifts is unsure by about that much, and those from the blank were mostly more negative than the measured ones. This layer's mean shift is negative from the blank and positive from the stack with no layer, so the calculation doesn't show which way it moves a threshold.", "threshold_shift_of_all_cells_V": {"mean": -0.189, "standard_error": 0.071, "cells": 127, "mean_from_the_stack_with_no_layer": 0.075}, "r2SCAN": {"vacuum_step_hafnia_less_silica_eV": -4.307, "slab_gap_eV": 1.476, "highest_filled_state_shares": {"O": 0.96, "Si": 0.03, "Hf": 0.01, "Ta": 0.0, "B": 0.0}, "lowest_empty_state_shares": {"O": 0.35, "Si": 0.0, "Hf": 0.07, "Ta": 0.58, "B": 0.0}, "threshold_shift_V": 3.291, "largest_force_left_eV_per_angstrom": 0.082, "dopants": {"B": {"effective_coordination_number": 2.93, "oxygen_bond_angstrom": 1.362, "share_of_its_oxygens_on_Si": 0.5, "share_of_its_oxygens_on_Hf": 0.17}, "Ta": {"effective_coordination_number": 4.95, "oxygen_bond_angstrom": 1.935, "share_of_its_oxygens_on_Si": 0.23, "share_of_its_oxygens_on_Hf": 0.63}}, "Si_O_Si_bridges": 40, "oxygens_on_one_Si": 16, "O_O_bonds": 0}, "structure_from_the_learned_potentials": {"cell_angstrom": [10.5, 10.5, 30.0], "elements": "O Si O O O Si Si Si Si O O Si O O O O Si O O O O O O Si O Si O O O O O Si O O O O Si O O Si O O Si O Si Si O O O Si Si Si Si O Si Si O Si O O O Si Si O O O O O O O O O O Hf O O O Hf Hf Hf O O O Hf O O O O Hf Hf Hf Hf O Hf Hf O O O O O Hf Hf O O O Hf Hf Hf O O O O O O O Hf O O O O O O O Hf O O Hf Hf Hf O O Hf O O O O Hf O O O O O O Hf O Ta Ta Ta Ta B O O O O B O O O O O O O Ta O O Ta O O O O", "tags": "10011101111111000001100011010111011110101011100001010001110100000111000122221112212121111111212211222121222122221112111221121212211122112211221211111111111111111111111111", "positions_angstrom": [[2.404, 4.294, 16.808], [4.524, 10.298, 6.069], [1.972, 4.996, 6.615], [3.084, 10.306, 9.97], [0.988, 1.458, 10.606], [3.776, 3.347, 11.861], [3.104, 3.962, 7.185], [0.948, 7.71, 12.441], [5.33, 7.578, 10.55], [0.653, 8.208, 10.897], [10.487, 8.207, 13.649], [1.755, 3.392, 15.555], [3.677, 1.974, 11.006], [7.815, 2.099, 11.875], [4.598, 0.019, 7.707], [3.506, 0.895, 5.405], [0.924, 6.164, 7.08], [7.426, 4.479, 6.462], [9.435, 8.549, 8.779], [10.161, 4.152, 10.963], [6.552, 7.613, 11.625], [1.912, 10.171, 7.01], [0.801, 6.593, 8.649], [9.848, 1.529, 6.413], [2.583, 7.165, 15.818], [8.07, 8.988, 15.427], [3.828, 8.836, 5.845], [5.055, 8.876, 13.344], [4.62, 3.964, 6.518], [9.661, 0.197, 12.242], [5.23, 6.41, 9.465], [10.33, 7.477, 9.654], [3.237, 8.404, 8.363], [4.67, 4.348, 10.962], [4.315, 6.407, 13.809], [2.369, 8.176, 13.282], [2.49, 0.894, 10.956], [7.57, 10.186, 7.662], [9.214, 4.598, 13.441], [2.565, 8.672, 6.889], [7.631, 8.44, 13.982], [9.697, 3.078, 6.82], [8.239, 0.61, 11.522], [3.944, 7.488, 11.403], [3.926, 7.74, 12.998], [2.15, 1.126, 6.288], [9.974, 0.565, 7.726], [9.91, 5.659, 6.696], [6.497, 2.114, 7.049], [4.785, 4.852, 9.435], [7.138, 0.727, 6.478], [6.605, 8.778, 12.773], [8.919, 4.444, 7.168], [8.658, 4.427, 8.786], [4.135, 9.626, 8.992], [8.887, 4.917, 10.31], [5.394, 9.005, 9.764], [0.491, 1.102, 12.174], [6.092, 4.233, 8.664], [1.957, 0.328, 12.431], [2.488, 2.455, 7.184], [8.942, 10.105, 8.544], [6.124, 3.7, 7.121], [1.508, 7.546, 6.406], [8.492, 1.073, 5.634], [7.557, 4.736, 11.172], [8.52, 0.286, 9.95], [9.233, 6.509, 10.293], [3.309, 4.565, 8.65], [6.03, 0.002, 5.533], [0.724, 1.404, 5.556], [2.343, 3.895, 12.202], [3.556, 2.78, 22.777], [5.306, 3.896, 23.058], [0.059, 5.306, 22.576], [5.299, 5.267, 24.527], [1.808, 6.719, 20.804], [8.967, 3.076, 18.588], [6.935, 5.314, 20.443], [7.059, 1.313, 24.167], [7.057, 0.057, 22.586], [8.562, 1.722, 17.208], [1.805, 0.017, 24.539], [1.451, 8.002, 19.094], [7.053, 8.03, 22.768], [2.736, 6.367, 18.605], [0.35, 1.675, 18.731], [1.09, 4.489, 14.634], [0.082, 0.565, 16.869], [3.548, 10.463, 20.428], [0.191, 5.41, 20.538], [0.956, 8.358, 15.371], [3.544, 5.307, 22.576], [8.97, 6.787, 17.807], [8.81, 3.895, 23.061], [8.803, 5.27, 24.528], [1.573, 10.024, 16.149], [5.771, 2.173, 17.59], [8.811, 0.018, 24.537], [5.306, 0.018, 24.541], [5.304, 9.148, 23.068], [3.452, 5.553, 20.44], [3.553, 0.056, 22.584], [5.149, 6.659, 20.419], [0.058, 2.78, 22.778], [3.55, 6.558, 24.162], [1.807, 3.898, 23.064], [10.439, 0.255, 20.376], [0.058, 0.058, 22.58], [0.052, 8.032, 22.771], [5.31, 2.46, 24.587], [1.799, 7.711, 24.591], [6.954, 3.682, 19.197], [5.312, 9.36, 20.937], [0.337, 7.486, 17.177], [3.558, 1.311, 24.167], [7.312, 6.869, 19.206], [1.735, 9.426, 20.809], [6.663, 9.519, 18.784], [1.809, 2.46, 24.595], [5.304, 7.708, 24.589], [6.308, 5.091, 13.882], [5.106, 1.625, 15.093], [7.051, 6.561, 24.157], [8.821, 4.538, 20.837], [7.049, 5.306, 22.572], [7.178, 0.039, 20.447], [8.804, 9.148, 23.064], [0.058, 1.309, 24.168], [8.647, 1.444, 20.089], [3.61, 8.919, 19.085], [7.535, 3.815, 12.932], [7.06, 2.781, 22.774], [8.8, 7.71, 24.588], [10.13, 7.026, 19.558], [1.9, 4.098, 20.948], [1.802, 9.148, 23.065], [3.552, 8.031, 22.777], [3.577, 3.922, 19.085], [4.798, 5.144, 15.715], [1.803, 5.268, 24.538], [8.808, 2.461, 24.594], [8.846, 9.489, 20.94], [0.052, 6.562, 24.161], [4.972, 7.098, 17.579], [3.433, 5.918, 16.773], [5.181, 2.761, 19.218], [6.779, 1.56, 15.954], [1.875, 2.73, 19.441], [4.226, 2.396, 14.382], [5.488, 1.358, 20.421], [0.374, 4.029, 19.063], [0.31, 2.365, 13.116], [7.059, 10.22, 15.784], [5.202, 5.547, 14.42], [7.603, 2.551, 14.731], [0.265, 9.707, 18.686], [5.232, 4.146, 20.911], [1.691, 1.502, 20.834], [8.833, 4.86, 17.687], [9.566, 9.644, 15.711], [7.066, 10.15, 12.103], [0.473, 4.307, 12.728], [7.965, 7.746, 16.453], [0.979, 6.129, 12.381], [5.476, 8.063, 19.05], [3.395, 1.491, 18.993], [2.988, 2.593, 14.879], [0.77, 2.274, 16.208], [4.662, 2.946, 13.198]]}, "structure_after_r2SCAN": {"cell_angstrom": [10.5, 10.5, 30.0], "elements": "O Si O O O Si Si Si Si O O Si O O O O Si O O O O O O Si O Si O O O O O Si O O O O Si O O Si O O Si O Si Si O O O Si Si Si Si O Si Si O Si O O O Si Si O O O O O O O O O O Hf O O O Hf Hf Hf O O O Hf O O O O Hf Hf Hf Hf O Hf Hf O O O O O Hf Hf O O O Hf Hf Hf O O O O O O O Hf O O O O O O O Hf O O Hf Hf Hf O O Hf O O O O Hf O O O O O O Hf O Ta Ta Ta Ta B O O O O B O O O O O O O Ta O O Ta O O O O", "tags": "10011101111111000001100011010111011110101011100001010001110100000111000122221112212121111111212211222121222122221112111221121212211122112211221211111111111111111111111111", "positions_angstrom": [[2.339, 4.291, 16.797], [4.524, 10.298, 6.069], [1.972, 4.996, 6.615], [3.081, 10.286, 9.989], [0.944, 1.435, 10.605], [3.718, 3.356, 11.833], [3.104, 3.962, 7.185], [0.911, 7.709, 12.411], [5.294, 7.57, 10.529], [0.659, 8.212, 10.881], [10.44, 8.242, 13.605], [1.678, 3.391, 15.544], [3.607, 1.98, 11.002], [7.788, 2.079, 11.897], [4.598, 0.019, 7.707], [3.506, 0.895, 5.405], [0.924, 6.164, 7.08], [7.426, 4.479, 6.462], [9.435, 8.549, 8.779], [10.115, 4.142, 10.975], [6.509, 7.582, 11.617], [1.912, 10.171, 7.01], [0.801, 6.593, 8.649], [9.848, 1.529, 6.413], [2.518, 7.164, 15.796], [8.007, 8.975, 15.376], [3.828, 8.836, 5.845], [5.034, 8.833, 13.36], [4.62, 3.964, 6.518], [9.626, 0.195, 12.273], [5.198, 6.404, 9.457], [10.331, 7.48, 9.632], [3.237, 8.404, 8.363], [4.65, 4.338, 10.958], [4.219, 6.377, 13.805], [2.329, 8.167, 13.284], [2.45, 0.871, 10.946], [7.57, 10.186, 7.662], [9.159, 4.572, 13.449], [2.565, 8.672, 6.889], [7.607, 8.387, 13.946], [9.697, 3.078, 6.82], [8.213, 0.592, 11.521], [3.908, 7.489, 11.394], [3.888, 7.724, 12.983], [2.15, 1.126, 6.288], [9.974, 0.565, 7.726], [9.91, 5.659, 6.696], [6.497, 2.114, 7.049], [4.778, 4.842, 9.422], [7.138, 0.727, 6.478], [6.571, 8.749, 12.747], [8.919, 4.444, 7.168], [8.658, 4.427, 8.786], [4.135, 9.626, 8.992], [8.867, 4.939, 10.289], [5.387, 9.006, 9.78], [0.46, 1.092, 12.166], [6.092, 4.233, 8.664], [1.926, 0.326, 12.436], [2.488, 2.455, 7.184], [8.942, 10.105, 8.544], [6.124, 3.7, 7.121], [1.508, 7.546, 6.406], [8.492, 1.073, 5.634], [7.529, 4.758, 11.146], [8.517, 0.263, 9.967], [9.246, 6.518, 10.307], [3.309, 4.565, 8.65], [6.03, 0.002, 5.533], [0.724, 1.404, 5.556], [2.3, 3.925, 12.2], [3.427, 2.781, 22.725], [5.178, 3.898, 23.006], [-0.069, 5.308, 22.524], [5.171, 5.269, 24.475], [1.682, 6.682, 20.73], [8.854, 3.034, 18.508], [6.824, 5.285, 20.375], [6.93, 1.315, 24.116], [6.928, 0.058, 22.534], [8.46, 1.682, 17.16], [1.676, 0.019, 24.488], [1.332, 7.951, 19.002], [6.925, 8.032, 22.717], [2.673, 6.349, 18.554], [0.215, 1.638, 18.712], [1.014, 4.5, 14.647], [-0.006, 0.545, 16.814], [3.427, 10.43, 20.36], [0.057, 5.388, 20.473], [0.925, 8.363, 15.297], [3.416, 5.309, 22.524], [8.88, 6.754, 17.736], [8.681, 3.897, 23.009], [8.674, 5.271, 24.476], [1.504, 10.02, 16.142], [5.656, 2.143, 17.546], [8.683, 0.019, 24.486], [5.178, 0.02, 24.489], [5.175, 9.15, 23.016], [3.333, 5.527, 20.366], [3.424, 0.057, 22.532], [5.036, 6.627, 20.356], [-0.07, 2.782, 22.727], [3.421, 6.56, 24.11], [1.678, 3.899, 23.013], [10.321, 0.224, 20.318], [-0.071, 0.059, 22.528], [-0.076, 8.033, 22.72], [5.181, 2.462, 24.536], [1.67, 7.712, 24.539], [6.843, 3.641, 19.171], [5.196, 9.334, 20.9], [0.265, 7.458, 17.141], [3.429, 1.312, 24.116], [7.209, 6.844, 19.165], [1.611, 9.404, 20.774], [6.557, 9.505, 18.741], [1.68, 2.461, 24.543], [5.176, 7.709, 24.538], [6.241, 5.091, 13.83], [4.981, 1.534, 15.04], [6.923, 6.562, 24.105], [8.696, 4.517, 20.823], [6.92, 5.308, 22.52], [7.061, 0.027, 20.388], [8.676, 9.15, 23.012], [-0.07, 1.31, 24.116], [8.52, 1.42, 20.044], [3.503, 8.9, 19.044], [7.489, 3.828, 12.869], [6.932, 2.783, 22.722], [8.671, 7.712, 24.537], [10.004, 7.003, 19.504], [1.776, 4.074, 20.894], [1.674, 9.15, 23.013], [3.423, 8.033, 22.726], [3.466, 3.882, 19.044], [4.769, 5.123, 15.698], [1.674, 5.27, 24.486], [8.679, 2.462, 24.543], [8.721, 9.471, 20.904], [-0.076, 6.564, 24.11], [4.896, 7.114, 17.509], [3.378, 5.896, 16.705], [5.068, 2.727, 19.164], [6.65, 1.53, 15.886], [1.747, 2.698, 19.387], [4.122, 2.366, 14.352], [5.366, 1.325, 20.377], [0.256, 4.002, 19.019], [0.294, 2.352, 13.125], [6.996, 10.2, 15.721], [5.141, 5.532, 14.38], [7.472, 2.582, 14.736], [0.158, 9.68, 18.644], [5.114, 4.128, 20.869], [1.564, 1.486, 20.796], [8.695, 4.834, 17.664], [9.504, 9.615, 15.673], [7.034, 10.135, 12.114], [0.42, 4.29, 12.712], [7.868, 7.769, 16.446], [0.91, 6.131, 12.418], [5.38, 8.034, 18.997], [3.27, 1.451, 18.959], [2.903, 2.569, 14.895], [0.702, 2.293, 16.259], [4.57, 2.945, 13.199]]}, "run_times": ["melt and quench of 2 cells with the learned potential PET-MAD, 64 runs (170 atoms): 2,229 to 7,857 s each on 4 vCPUs (AMD EPYC, Intel Xeon).", "r²SCAN relaxation, 128 runs (170 atoms): 117 to 1,176 s each on 16 vCPUs (AMD EPYC, Intel Xeon).", "HSE06 single point, 4 runs (170 atoms): 427 to 1,407 s each on 16 vCPUs (AMD EPYC, Intel Xeon)."]}